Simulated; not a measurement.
{"formula": "HgP", "space_group": "R-3m", "property": "spin–orbit splittings at the band edges", "method": {"name": "r²SCAN with spin–orbit coupling", "program": "dft", "known_error": "In our tests on 11 semiconductors with no atom heavier than tellurium, r²SCAN's split-off energies were typically 5% under the measured ones (in Carrier and Wei, arXiv:cond-mat/0403409), while its gaps are usually too narrow, and its spin splittings have had only one test against measurement (Sakano et al., arXiv:1205.3005)."}, "notes": ["The bands, and so the gap, were made self-consistent with spin–orbit coupling, with no atom moved.", "The crystal has an inversion, which with time reversal keeps every level twofold, so no band's spins are split.", "Coordinates of k are in the reciprocal axes of the conventional cell."], "caution": "The crystal's structure or ground state is in some doubt; see the notes after the results.", "structure": {"cell": {"a": 3.27, "c": 29.847}, "sites": [["Hg", "6c", 0, 0, 0.1189], ["P", "6c", 0, 0, 0.3128]], "relaxed_in": "r²SCAN+rVV10", "starting_structure": "a calculated one from the Alexandria database"}, "values": {"r²SCAN_gap_without_the_coupling_eV": 0.3, "r²SCAN_gap_with_the_coupling_eV": 0.2, "valence_top_at": "near k = (0.3, 0.3, 1.5)", "conduction_bottom_at": "near k = (0, 0.48, 1.46)", "valence_spin_splitting_meV": 0, "valence_spin_splitting_coefficient_α_eV_Å": 0, "conduction_spin_splitting_meV": 0, "conduction_spin_splitting_coefficient_α_eV_Å": 0}, "ground_state": {"method": "r²SCAN+rVV10", "program": "dft", "energy_above_hull_meV_per_atom": 26, "magnetic_order": "none"}, "notes_on_the_results": {"notes": ["Without the coupling, neither edge is a threefold level that lies clear of the other bands, so no split-off energy is given.", "The remaining notes are on the crystal's structure and ground state.", "In r²SCAN+rVV10, a gap as narrow as this crystal's is often half the real one, or less."]}, "run_times": {"this_property": ["r²SCAN single point, 2 runs (4 atoms): 2 s (98 k-points) and 2 s (432 k-points) on 4 vCPUs (AMD EPYC).", "r²SCAN single point with band energies, 5 runs (4 atoms, 338 k-points): from 2 s (bands at 12 k-points) to 4 s (bands at 141 k-points) on 4 vCPUs (AMD EPYC), summing to 14 s.", "r²SCAN+SOC single point with band energies (4 atoms, 169 k-points, with a search for the band edges over many further k-points): 3 s on 16 vCPUs (AMD EPYC).", "Together these used 2.0 vCPU-minutes."]}}